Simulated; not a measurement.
{"formula": "Rh2MoGa", "space_group": "P4/mmm", "property": "electric field gradients and quadrupole couplings", "method": {"name": "r²SCAN", "program": "dft", "known_error": "In our tests on 74 crystals, 83 quadrupole couplings of various elements lay typically 10% from the measured ones, and within 25% four times in five, though small ones can be far off."}, "notes": ["The gradients are for atoms at rest. Vzz is the tensor's principal value of largest size. A coupling is the size of eQVzz/h, for the isotope's tabulated quadrupole moment Q (Stone, IAEA, INDC(NDS)-0833, 2021)."], "caution": "Some of these results are doubtful; see the notes after them.", "structure": {"cell": {"a": 2.816, "c": 7.055}, "sites": [["Rh", "2g", 0, 0, 0.265], ["Mo", "1c", 0.5, 0.5, 0], ["Ga", "1d", 0.5, 0.5, 0.5]], "relaxed_in": "r²SCAN", "starting_structure": "a calculated one from the Alexandria database"}, "values": {"sites": {"Rh": {"Vzz_1e21_V_per_m2": 3.05, "asymmetry": 0.0}, "Mo": {"Vzz_1e21_V_per_m2": 2.38, "asymmetry": 0.0, "isotope": "95Mo", "quadrupole_coupling_size_MHz": 1.27, "highest_NQR_line_MHz": 0.38}, "Ga": {"Vzz_1e21_V_per_m2": -2.65, "asymmetry": 0.0, "Vzz_axis": "along c", "isotope": "69Ga", "quadrupole_coupling_size_MHz": 11.0, "highest_NQR_line_MHz": 5.48}}}, "ground_state": {"method": "r²SCAN", "program": "dft", "energy_above_hull_meV_per_atom": 0, "magnetic_order": "none"}, "notes_on_the_results": {"notes": ["By Löwdin's projections, Ga's p orbital along the axis of Vzz holds 0.85 electrons, and the two across it 0.73 each on average. These counts move charge from anions to cations, so they compare only between sites with like neighbours, and to about 0.03 electron. In our tests an imbalance of under 0.2 electron followed the gradient poorly.", "At Rh and Mo, a coarser mesh of k-points may change the gradient by up to a quarter, or by 0.04 × 10²¹ V/m² where it is small."]}, "run_times": {"this_property": ["r²SCAN single point with electric field gradients (4 atoms, 17,248 k-points): 17 s on 16 vCPUs (AMD EPYC).", "r²SCAN single point with electric field gradients (4 atoms, 7,056 k-points): 22 s on 4 vCPUs (AMD EPYC).", "r²SCAN single point (4 atoms, 3,888 k-points): 21 s on 4 vCPUs (AMD EPYC).", "Together these used 7.4 vCPU-minutes."]}}